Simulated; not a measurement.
{"formula": "K4LaNp3S8", "space_group": "R-3m", "property": "orbital make-up of the electronic states", "method": {"name": "r²SCAN+rVV10, with Löwdin's projections of the states", "program": "our DFT code", "known_error": "In our tests on 61 crystals, our DFT code and VASP agreed within 0.05 eV on a centre and 1 point on a share nine times in ten, but another choice of orbitals often changes a share by 10 to 60% of itself, and typically moves a centre by 0.1 eV, or by 0.3 for an early metal's d and 0.7 for a metal's p."}, "notes": ["Our DFT code projects the states on free atoms' orbitals, made orthogonal by Löwdin's method, and our own script averages over energy, so counts and shares are approximate.", "A shell's centre is the mean energy of the middle 80% of its filled states, over all its element's atoms, and its marks are the means around their 10% and 90% points. Its count includes its share of the bonds, so a formally empty shell has one too.", "Energies are from the valence-band top, and states are counted down to −12 eV, or −17 for K 3p, La 5d, Np 6d and S 3p. A shell may have gaps between its marks, so its centre is a mean and needn't be a level. Weight in a distant band can pull a mark far out, and the centre too.", "In reality the 5f states of Np are much changed by spin–orbit coupling and by correlation, which are left out, so their figures are only a rough guide.", "The shares of the highest filled and the lowest empty state are means over any states that are degenerate with them. Those within 0.3 eV can differ, since a flatter band nearby can outweigh that state.", "The rest of the states lies in shells that aren't named, such as most elements' outer s, or in no orbital, as between the atoms. Most metals' empty p shells aren't projected on, so their neighbours' counts and shares take in part of that weight.", "The d shells of La and Np are wide enough to take in part of the neighbours' states, so their weight in the filled states can be too high.", "The f shell of La is empty in the free atom, so its count is mixed in from other states, and its weight in the filled states depends much on the projection.", "The remaining notes are on the crystal's structure and ground state.", "A partly filled 5f shell has several states in r²SCAN, and a calculation can end in one that is up to 0.1 eV per atom above the lowest, with another gap and another ranking of the magnetic orders.", "The ground state's moments on neptunium are the spins alone, without the orbital moments that spin–orbit coupling brings. The real moments on neptunium, and their order, may be quite different, or they may vanish.", "r²SCAN puts the filled 5f levels of neptunium too high and the empty ones too low, so the real gap may be much wider than r²SCAN's.", "The ground state's two gaps alone don't show whether spin–orbit coupling has inverted the bands.", "With spin–orbit coupling a gap in r²SCAN+rVV10 is usually too narrow, unless the bands are inverted, so it needn't be nearer the real one than the gap without.", "r²SCAN+rVV10 can choose the wrong magnetic order, or give one to a crystal that really has none."], "caution": "The crystal's structure or ground state is in some doubt; see the notes after the results.", "values": {"filled_shells": {"K 3p": {"electrons_per_atom": 6.0, "centre_eV": -14.5, "lower_mark_eV": -14.7, "upper_mark_eV": -14.2}, "La 5d": {"electrons_per_atom": 1.8, "centre_eV": null, "lower_mark_eV": null, "upper_mark_eV": -2.3}, "La 4f": {"electrons_per_atom": 0.2, "centre_eV": -2.57, "lower_mark_eV": -3.6, "upper_mark_eV": -1.1}, "Np 6d": {"electrons_per_atom": 1.9, "centre_eV": null, "lower_mark_eV": null, "upper_mark_eV": -2.6}, "Np 5f": {"electrons_per_atom": 4.2, "centre_eV": -0.67, "lower_mark_eV": -2.2, "upper_mark_eV": -0.3}, "S 3p": {"electrons_per_atom": 4.8, "centre_eV": -3.18, "lower_mark_eV": -4.2, "upper_mark_eV": -2.4}}, "shares_within_0.3_eV_of_the_valence_band_top_percent": {"Np 5f": 80, "S 3p": 15, "Np 6d": 3, "La 5d": 1, "the rest": 2}, "shares_within_0.3_eV_of_the_conduction_band_bottom_percent": {"Np 6d": 52, "La 5d": 15, "S 3p": 9, "Np 5f": 7, "La 4f": 1, "the rest": 16}, "shares_of_the_highest_filled_state_percent": {"Np 5f": 77, "S 3p": 21, "La 4f": 1, "the rest": 1}, "shares_of_the_lowest_empty_state_percent": {"Np 6d": 61, "La 5d": 14, "S 3p": 8, "the rest": 16}, "other_spins_edge_below_the_valence_band_top_eV": 2.17, "other_spins_edge_above_the_conduction_band_bottom_eV": 0.41, "top_and_bottom_have_opposite_spins": false}, "structure": {"cell": {"a": 8.361, "c": 21.747}, "sites": [["K", "3a", 0, 0, 0], ["K", "9e", 0.5, 0, 0], ["La", "3b", 0, 0, 0.5], ["Np", "9d", 0.5, 0, 0.5], ["S", "6c", 0, 0, 0.2353], ["S", "18h", 0.164, 0.836, 0.0967]], "relaxed_in": "r²SCAN+rVV10", "starting_structure": "a calculated one from the Alexandria database"}, "ground_state": {"method": "r²SCAN+rVV10", "program": "our DFT code", "energy_above_hull_meV_per_atom": 0, "magnetic_order": "ferromagnetic", "kind_of_order_is_decided_in_this_method": false}, "notes_on_the_results": {"notes": ["Part of La 5d lies far down, among the s bands, which pull its lower mark down to −12.5 eV, and can pull its centre too, which comes out at −4.36 eV, so neither is given as a value.", "Part of Np 6d lies far down, among the s bands, which pull its lower mark down to −12.8 eV, and can pull its centre too, which comes out at −4.79 eV, so neither is given as a value.", "The highest energy at which K 3p holds most of the states is −14.30 eV, and the next band begins 0.80 eV above that.", "The remaining notes are on the crystal's structure and ground state.", "The magnetic order is undecided, since the lowest states are too close to rank with confidence.", "The gap depends on the order: in r²SCAN+rVV10 and on the same k-points, another state, with opposed spins and no net moment, has a gap that is 0.15 eV wider."]}, "run_times": {"this_property": ["Our DFT code, r²SCAN+rVV10 single point with density of states (16 atoms, 5×5×5 k-mesh, 8×8×8 k-mesh for the density of states, spin-polarised): 2.8 min on 16 vCPUs (Intel Xeon)."]}}